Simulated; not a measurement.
{"formula": "CoNpF6", "space_group": "R-3m", "property": "electric field gradients and quadrupole couplings", "method": {"name": "r²SCAN+U (U = 2.3 eV on Co and 1 eV on Np)", "program": "dft", "known_error": "In our tests on 74 crystals, none a known magnet or with a U, 83 quadrupole couplings lay typically 10% from the measured ones, but small ones can be far off, and in four salts with nearly degenerate d orbitals Fe's Mössbauer splittings were mostly 1.6 to 3 times too large."}, "notes": ["The gradients are for atoms at rest. Vzz is the tensor's principal value of largest size. A coupling is the size of eQVzz/h, for the isotope's tabulated quadrupole moment Q (Stone, IAEA, INDC(NDS)-0833, 2021).", "Spin–orbit coupling is left out, which can move the gradients at and beside Np. In our tests it moved some heavy elements' by next to nothing, and Bi's in Bi₂Se₃ by over half.", "The gradients are those of the magnetic state, whose order, uneven filling of the orbitals or slight distortion can give a site a gradient or an asymmetry that the structure's symmetry forbids. Where it makes a site's atoms differ, the largest is given. An NQR line leaves out the hyperfine field of that order, which would split it.", "The remaining notes are on the crystal's structure and ground state.", "The ground state's moments on neptunium are the spins alone, without the orbital moments that spin–orbit coupling brings. The real moments on neptunium, and their order, may be quite different, or they may vanish.", "In our tests on five chlorides and bromides, the gap in r²SCAN with a U was up to 1.5 eV too narrow. We have tested no fluoride, whose gap may be several eV too narrow.", "r²SCAN+U can choose the wrong magnetic order, or give one to a crystal that really has none."], "caution": "The crystal's structure or ground state is in some doubt; see the notes after the results.", "values": {"sites": {"Co": {"Vzz_1e21_V_per_m2": 9.15, "asymmetry": 0.0, "Vzz_axis": "along c", "isotope": "59Co", "quadrupole_coupling_size_MHz": 92.9, "highest_NQR_line_MHz": 19.9}, "Np": {"Vzz_1e21_V_per_m2": null}, "F": {"Vzz_1e21_V_per_m2": 8.11, "asymmetry": 0.07}}}, "structure": {"cell": {"a": 5.972, "c": 14.405}, "sites": [["Co", "3a", 0, 0, 0], ["Np", "3b", 0, 0, 0.5], ["F", "18h", 0.1617, 0.8383, 0.0797]], "relaxed_in": "r²SCAN+U (U = 2.3 eV on Co and 1 eV on Np)", "starting_structure": "a calculated one from the Alexandria database"}, "ground_state": {"method": "r²SCAN+U", "program": "dft", "energy_above_hull_meV_per_atom": 53, "magnetic_order": "ferromagnetic"}, "notes_on_the_results": {"notes": ["In 10²¹ V/m², Vzz comes out as +0.87 (asymmetry 0.00) at Np. That isn't given as a value, since the f shell may be partly filled, and this calculation can't be relied on for which of its orbitals are filled.", "By Löwdin's projections, Co's d orbitals hold 7.15 electrons, and dxy + dx²−y² − (dxz + dyz)/2 − dz² is +0.33, with z along the axis of Vzz. These counts move charge from anions to cations, so they compare only between sites with like neighbours, and to about 0.03 electron. A positive imbalance makes Vzz more positive, but uneven p orbitals, which aren't counted, often outweigh it.", "The remaining notes are on the crystal's structure and ground state.", "The crystal's relaxation began in space group Fm-3m with 8 atoms in the primitive cell, and didn't keep that symmetry.", "The electrons with a U may settle in several states, and this is the lowest that a search found in this cell. An order of f orbitals can distort a crystal far more here than it really does."]}, "run_times": {"this_property": ["r²SCAN+U single point with electric field gradients (8 atoms, 8×8×8 k-mesh, spin-polarised): 34 s on 4 vCPUs (Intel Xeon).", "r²SCAN+U single point (8 atoms, 8×8×8 k-mesh, spin-polarised): 45 s on 4 vCPUs (Intel Xeon).", "Together these used 5.3 vCPU-minutes."]}}